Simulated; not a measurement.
{"formula": "Cs", "space_group": "Fm-3m", "property": "relaxed structure and ground state", "method": {"name": "RPBE", "program": "dft", "in_general": "The crystal is relaxed with density functional theory in a plane-wave PAW code, using RPBE, a GGA functional, with spin. DFT starts from a learned potential's guess (PET-MAD or PET-OMat) where that lies near the starting structure, and from the starting structure too where the guess goes far. A few collinear magnetic orders are tried wherever a moment survives, and the relaxation keeps the starting symmetry unless such an order lowers it. All this is at 0 K, for perfectly ordered crystals, without zero-point energy, spin–orbit coupling, a Hubbard U or long-range dispersion forces."}, "structure": {"cell": {"a": 8.086}, "sites": [["Cs", "4a", 0, 0, 0]], "relaxed_in": "RPBE", "starting_structure": "a calculated one from the Materials Project", "before_relaxation": {"space_group": "Fm-3m", "cell": {"a": 7.897}, "sites": [["Cs", "4a", 0, 0, 0]]}}, "values": {"volume_Å3_per_atom": 132.16, "density_g_per_cm3": 1.67, "formation_energy_eV_per_atom": -0.002, "band_gap_eV": 0.0, "magnetic_order": "none"}, "notes_on_the_results": {"notes": ["Relaxed Cs: space group Fm-3m, 1 atom in the primitive cell, 132.16 Å³ per atom, 1.67 g/cm³", "Neighbours: Cs has 12 Cs at 5.72 Å [cuboctahedron].", "Formation energy: −0.002 eV per atom, from bcc Cs (space group Im-3m).", "Magnetism: no moments survive from a start with parallel spins.", "Band gap (RPBE): none, so it is a metal. The density of states at the Fermi level, averaged over about 0.1 eV, is 1.32 per eV per atom."]}, "run_times": {"this_calculation": ["RPBE single point (1 atom, 5×5×5 k-mesh, spin-polarised): 1 s on 4 vCPUs (AMD EPYC).", "RPBE relaxation, 2 runs (1 atom): 5 s (12×12×12 k-mesh, 4 steps) and 6 s (9×9×9 k-mesh, 6 steps) on 4 vCPUs (AMD EPYC).", "RPBE single point with band energies (1 atom, 7×7×7 k-mesh, bands at 72 k-points): 2 s on 4 vCPUs (AMD EPYC).", "Together these used 56 vCPU-seconds."]}}